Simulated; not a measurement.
{"formula": "HgSe", "space_group": "F-43m", "property": "the optical frequencies, with the atoms that move in each", "method": {"name": "lattice dynamics at Γ, starting from the crystal as relaxed in AM05", "program": "VASP 6.6.1", "run_in": "AM05", "as_run": ["VASP calculated the vibrations at Γ from displacements in AM05, for the relaxed crystal."], "in_general": "The harmonic frequencies at the zone centre of the primitive cell are calculated in the ground state's own method and magnetic order, for a metal or an insulator. They leave out the longitudinal shift, anharmonicity and the rest of the zone, so they can't show that a crystal is stable. Against 15 or more crystals' measurements, r²SCAN's and HSE06's highest frequency was typically 2 or 3% off, more if soft. Our DFT code gives the force constants, or VASP the forces on displaced atoms, from which our own scripts take them. The scripts impose the crystal's symmetry and the acoustic sum rule, and find the modes."}, "notes": ["VASP calculated the vibrations at Γ from displacements in AM05, for the relaxed crystal."], "values": {"lowest_optical_vibration_at_Γ_in_cm⁻¹": 119, "highest_vibration_at_Γ_without_the_longitudinal_shift_in_cm⁻¹": 119}, "structure": {"cell": {"a": 6.158}, "sites": [["Hg", "4a", 0, 0, 0], ["Se", "4c", 0.25, 0.25, 0.25]], "relaxed_in": "AM05", "starting_structure": "a measured one from the Crystallography Open Database"}, "notes_on_the_results": {"notes": ["Optical vibrations at Γ in cm⁻¹: 119 (×3). Its kinetic energy is 72% Se and 28% Hg.", "Each element's frequency in cm⁻¹, if one of its atoms moved in every primitive cell, all in step, with the other atoms held, as a root mean square over sites and directions: Hg 63 and Se 101. The root mean square of all the frequencies at Γ, with the three acoustic ones as zero, is 84 cm⁻¹."]}, "run_times": {"this_calculation": ["VASP, AM05 forces in one displaced cell for Γ phonons, 2 runs (2 atoms, 15×15×15 k-mesh): 58 to 70 s each on 16 vCPUs (AMD EPYC)."]}}